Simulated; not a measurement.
{"material": "In(101) on SrMoO₃(110) (cubic perovskite structure)", "family": "metal films on metallic oxides", "design": {"metal": "In(101)", "substrate": "SrMoO3(110)"}, "interface": "In(101) on SrMoO₃(110) (cubic perovskite structure)", "metal_structure": "body-centred tetragonal", "model": "A clean film on a clean face, at 0 K. It is strained to a common cell with at least six of its atoms to a layer, and never to a smaller one or a multiple of that, even where the two lattices match, so it usually meets the face at many different sites. The work of adhesion is the work to part them, or twice the metal's surface energy if that is less. The contact angle follows from it by the Young–Dupré equation.", "method": "r²SCAN+rVV10 with PAW at 450 eV, in the DFT code. The learned potential PET-MAD searched for the face's reconstruction and the film's placing, and DFT relaxed the lowest that it found, with the ceramic's lower half held and the film's outer layers rigid. There is no dipole correction. Each material's crystal and surface energy, and an insulator's band edges, were calculated once beforehand, and aren't among this design's timed runs.", "check_against_measurements": {"summary": "No measurement of wetting was found for these crystals, so the values are unchecked. On insulating oxides and halides, the same method's changes were 0.73 J/m² off, against 0.84 for predicting none.", "properties": {}}, "warnings": ["This face is polar, so half of its outermost plane was moved to the slab's other side. A real one may be compensated otherwise."], "caution": "Some of these results are doubtful; see the notes after them.", "work_of_adhesion_J_per_m2": 0.98, "work_to_part_J_per_m2": 0.98, "work_to_part_before_sides_relax_J_per_m2": 1.37, "work_to_part_by_PET_MAD_J_per_m2": 0.57, "contact_angle_degrees": 26, "metal_surface_energy_J_per_m2": 0.52, "ceramic_surface_energy_mean_of_both_faces_J_per_m2": 1.74, "first_layer_above_highest_ceramic_atom_angstrom": 2.24, "first_layer_to_nearest_ceramic_atom": {"In–O": {"least_angstrom": 2.3, "mean_angstrom": 3.14}, "In–Mo": {"least_angstrom": 2.91, "mean_angstrom": 3.67}, "In–Sr": {"least_angstrom": 3.41, "mean_angstrom": 3.75}}, "in_the_top_angstrom_of_a_cell_of_the_bare_face": "1 O", "area_angstrom2": 110.9, "film_principal_strains": [0.0018, -0.0285], "angle_as_laid_between_film_shortest_in_plane_bond_and_face_shortest_repeat_degrees": 35.3, "k_mesh": [3, 2, 1], "crystals": ["SrMoO₃ is indexed in Pm-3m, with a = 3.961 Å, as DFT relaxed it. It started from the Materials Project's entry mp-18747, which PET-MAD relaxed first."], "structure_relaxed_by_PET_MAD": {"cell_angstrom": [[-5.602, -7.922, 0.0], [11.203, -3.961, 0.0], [0.0, 0.0, 29.453]], "elements": ["O", "O", "O", "O", "O", "Mo", "Mo", "Mo", "Mo", "Mo", "O", "O", "O", "O", "O", "Sr", "Sr", "Sr", "Sr", "Sr", "O", "O", "O", "O", "O", "O", "O", "O", "O", "O", "Mo", "Mo", "Mo", "Mo", "Mo", "O", "O", "O", "O", "O", "Sr", "Sr", "Sr", "Sr", "Sr", "O", "O", "O", "O", "O", "O", "O", "O", "O", "O", "Sr", "Sr", "Sr", "Sr", "Sr", "Mo", "Mo", "Mo", "Mo", "Mo", "O", "O", "O", "O", "O", "O", "O", "O", "O", "O", "In", "In", "In", "In", "In", "In", "In", "In", "In", "In", "In", "In", "In", "In", "In", "In", "In", "In", "In", "In", "In", "In", "In", "In", "In", "In", "In", "In", "In", "In", "In", "In", "In", "In", "In", "In", "In", "In", "In", "In", "In", "In", "In", "In", "In", "In", "In", "In"], "positions_angstrom": [[1.627, -7.921, 5.5], [-3.975, -7.921, 5.5], [1.627, -3.96, 5.5], [7.228, -7.921, 5.5], [7.228, -3.96, 5.5], [5.758, -7.919, 6.559], [0.156, -7.919, 6.559], [5.758, -3.958, 6.559], [0.156, -3.958, 6.559], [-5.446, -7.919, 6.559], [5.579, -5.941, 6.553], [-0.023, -5.941, 6.553], [5.579, -1.98, 6.553], [-0.023, -1.98, 6.553], [5.579, -9.902, 6.553], [2.884, -5.94, 6.534], [-2.717, -5.94, 6.534], [2.884, -1.979, 6.534], [8.486, -5.94, 6.534], [2.884, -9.901, 6.534], [1.163, -7.923, 8.249], [-4.439, -7.923, 8.249], [1.163, -3.962, 8.249], [6.764, -7.923, 8.249], [6.764, -3.962, 8.249], [4.048, -7.921, 7.737], [-1.554, -7.921, 7.737], [4.048, -3.96, 7.737], [-1.554, -3.96, 7.737], [9.649, -3.96, 7.737], [2.801, -7.922, 9.346], [-2.801, -7.922, 9.346], [2.801, -3.961, 9.346], [-2.801, -3.961, 9.346], [8.402, -3.961, 9.346], [2.801, -5.942, 9.346], [-2.801, -5.942, 9.346], [2.801, -1.981, 9.346], [8.402, -5.942, 9.346], [2.801, -9.902, 9.346], [5.602, -5.942, 9.346], [0.0, -5.942, 9.346], [5.602, -1.981, 9.346], [0.0, -1.981, 9.346], [5.602, -9.902, 9.346], [4.464, -7.887, 10.424], [-1.18, -7.922, 10.476], [4.436, -3.986, 10.511], [-1.183, -3.97, 10.487], [10.063, -3.974, 10.424], [1.601, -7.898, 10.917], [-4.042, -7.937, 10.951], [1.574, -3.956, 10.924], [7.184, -7.908, 10.969], [7.215, -3.963, 10.94], [2.872, -5.865, 12.173], [-2.826, -5.986, 12.162], [2.766, -1.963, 12.186], [8.35, -6.004, 12.376], [2.822, -9.873, 12.122], [5.535, -7.914, 12.149], [0.007, -7.909, 12.128], [5.623, -3.916, 12.177], [-0.038, -3.987, 12.155], [11.09, -3.974, 12.135], [5.669, -5.915, 12.168], [0.038, -5.949, 12.084], [0.074, -9.878, 12.065], [-0.0, -1.996, 12.12], [5.567, -9.905, 12.008], [3.986, -7.9, 13.099], [-1.639, -7.946, 13.15], [4.017, -3.871, 13.199], [-1.613, -4.05, 13.219], [9.605, -3.957, 13.16], [1.267, -7.852, 14.744], [-1.557, -11.249, 15.466], [1.36, -11.408, 14.828], [6.502, -11.614, 14.945], [9.457, -12.049, 15.385], [-2.183, -14.196, 16.11], [2.041, -13.944, 16.099], [5.121, -13.93, 16.203], [6.849, -15.969, 14.8], [3.765, -9.547, 15.735], [6.49, -8.457, 14.866], [3.919, -16.745, 15.451], [3.608, -8.415, 18.632], [1.868, -11.03, 17.994], [5.254, -11.285, 18.04], [8.35, -11.59, 18.418], [11.633, -11.976, 17.73], [-0.161, -13.583, 18.443], [3.312, -13.817, 18.749], [6.887, -14.4, 18.537], [10.003, -14.556, 18.547], [1.277, -16.471, 18.114], [4.465, -16.898, 18.54], [7.569, -17.352, 18.635], [1.571, -6.891, 21.254], [-0.296, -9.531, 21.254], [2.971, -9.862, 21.254], [6.239, -10.192, 21.254], [9.506, -10.522, 21.254], [-2.164, -12.172, 21.254], [1.104, -12.502, 21.254], [4.372, -12.832, 21.254], [7.639, -13.162, 21.254], [-0.763, -15.143, 21.254], [2.504, -15.473, 21.254], [5.772, -15.803, 21.254], [1.566, -8.868, 23.953], [-0.301, -11.509, 23.953], [2.967, -11.839, 23.953], [6.234, -12.169, 23.953], [9.502, -12.499, 23.953], [-2.168, -14.149, 23.953], [1.1, -14.479, 23.953], [4.367, -14.81, 23.953], [7.635, -15.14, 23.953], [4.834, -9.198, 23.953], [8.102, -9.528, 23.953], [5.768, -17.78, 23.953]]}, "structure_relaxed_by_DFT": {"cell_angstrom": [[-5.602, -7.922, 0.0], [11.203, -3.961, 0.0], [0.0, 0.0, 29.453]], "elements": ["O", "O", "O", "O", "O", "Mo", "Mo", "Mo", "Mo", "Mo", "O", "O", "O", "O", "O", "Sr", "Sr", "Sr", "Sr", "Sr", "O", "O", "O", "O", "O", "O", "O", "O", "O", "O", "Mo", "Mo", "Mo", "Mo", "Mo", "O", "O", "O", "O", "O", "Sr", "Sr", "Sr", "Sr", "Sr", "O", "O", "O", "O", "O", "O", "O", "O", "O", "O", "Sr", "Sr", "Sr", "Sr", "Sr", "Mo", "Mo", "Mo", "Mo", "Mo", "O", "O", "O", "O", "O", "O", "O", "O", "O", "O", "In", "In", "In", "In", "In", "In", "In", "In", "In", "In", "In", "In", "In", "In", "In", "In", "In", "In", "In", "In", "In", "In", "In", "In", "In", "In", "In", "In", "In", "In", "In", "In", "In", "In", "In", "In", "In", "In", "In", "In", "In", "In", "In", "In", "In", "In", "In", "In"], "positions_angstrom": [[1.627, -7.921, 5.5], [-3.975, -7.921, 5.5], [1.627, -3.96, 5.5], [7.228, -7.921, 5.5], [7.228, -3.96, 5.5], [5.758, -7.919, 6.559], [0.156, -7.919, 6.559], [5.758, -3.958, 6.559], [0.156, -3.958, 6.559], [-5.446, -7.919, 6.559], [5.579, -5.941, 6.553], [-0.023, -5.941, 6.553], [5.579, -1.98, 6.553], [-0.023, -1.98, 6.553], [5.579, -9.902, 6.553], [2.884, -5.94, 6.534], [-2.717, -5.94, 6.534], [2.884, -1.979, 6.534], [8.486, -5.94, 6.534], [2.884, -9.901, 6.534], [1.163, -7.923, 8.249], [-4.439, -7.923, 8.249], [1.163, -3.962, 8.249], [6.764, -7.923, 8.249], [6.764, -3.962, 8.249], [4.048, -7.921, 7.737], [-1.554, -7.921, 7.737], [4.048, -3.96, 7.737], [-1.554, -3.96, 7.737], [9.649, -3.96, 7.737], [2.801, -7.922, 9.346], [-2.801, -7.922, 9.346], [2.801, -3.961, 9.346], [-2.801, -3.961, 9.346], [8.402, -3.961, 9.346], [2.801, -5.942, 9.346], [-2.801, -5.942, 9.346], [2.801, -1.981, 9.346], [8.402, -5.942, 9.346], [2.801, -9.902, 9.346], [5.602, -5.942, 9.346], [0.0, -5.942, 9.346], [5.602, -1.981, 9.346], [0.0, -1.981, 9.346], [5.602, -9.902, 9.346], [4.43, -7.889, 10.417], [-1.202, -7.914, 10.448], [4.417, -3.988, 10.468], [-1.195, -3.957, 10.462], [10.031, -3.972, 10.423], [1.586, -7.905, 10.927], [-4.041, -7.941, 10.942], [1.565, -3.957, 10.937], [7.181, -7.895, 10.967], [7.198, -3.969, 10.953], [2.838, -5.904, 12.156], [-2.818, -5.964, 12.131], [2.758, -1.979, 12.187], [8.374, -5.963, 12.346], [2.832, -9.881, 12.108], [5.588, -7.908, 12.162], [0.015, -7.913, 12.142], [5.635, -3.931, 12.184], [-0.004, -3.976, 12.169], [11.157, -3.966, 12.133], [5.721, -5.922, 12.162], [0.073, -5.949, 12.049], [0.094, -9.883, 12.032], [0.076, -1.986, 12.116], [5.638, -9.895, 11.971], [3.997, -7.907, 13.029], [-1.652, -7.944, 13.06], [4.01, -3.908, 13.1], [-1.599, -4.018, 13.123], [9.62, -3.947, 13.078], [1.242, -7.824, 14.777], [-1.543, -11.231, 15.435], [1.381, -11.279, 14.862], [6.495, -11.456, 14.95], [9.485, -12.065, 15.353], [-2.085, -14.231, 16.001], [1.988, -13.869, 16.06], [5.097, -13.882, 15.948], [6.871, -16.093, 14.87], [3.776, -9.534, 15.753], [6.561, -8.419, 14.883], [3.953, -16.806, 15.458], [3.628, -8.404, 18.581], [1.888, -11.127, 18.102], [5.298, -11.312, 18.075], [8.389, -11.666, 18.381], [11.699, -12.034, 17.778], [-0.164, -13.592, 18.422], [3.506, -13.959, 18.627], [6.786, -14.418, 18.375], [9.946, -14.594, 18.531], [1.336, -16.469, 18.119], [4.493, -17.005, 18.52], [7.589, -17.304, 18.522], [1.599, -6.914, 21.158], [-0.268, -9.554, 21.158], [3.0, -9.885, 21.158], [6.267, -10.215, 21.158], [9.535, -10.545, 21.158], [-2.135, -12.195, 21.158], [1.132, -12.525, 21.158], [4.4, -12.855, 21.158], [7.668, -13.185, 21.158], [-0.735, -15.166, 21.158], [2.533, -15.496, 21.158], [5.8, -15.826, 21.158], [1.595, -8.891, 23.858], [-0.272, -11.532, 23.858], [2.995, -11.862, 23.858], [6.263, -12.192, 23.858], [9.53, -12.522, 23.858], [-2.14, -14.172, 23.858], [1.128, -14.502, 23.858], [4.396, -14.833, 23.858], [7.663, -15.163, 23.858], [4.862, -9.221, 23.858], [8.13, -9.551, 23.858], [5.796, -17.803, 23.858]]}, "notes_on_the_results": {"known_limit": "There is no Hubbard U, and no spin unless the metal is a magnet, so the oxide's metal ions at the cut face may be poorly described. ", "warnings": ["The first layer's atoms have moved sideways against one another by 1.1 Å in rms, so that layer has turned or rearranged under the rest of the film, and the results are for that structure. In PET-MAD this placing takes 0.57 J/m² to part, against a median of 0.60 for all 16."]}, "run_times": ["search of a film's placings with PET-MAD (123 atoms): 234 s on 16 vCPUs (AMD EPYC).", "r²SCAN+rVV10 relaxation of a slab, 5 runs (48 to 123 atoms): 34 to 408 s each on 16 vCPUs (AMD EPYC, Intel Xeon)."]}